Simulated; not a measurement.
{"formula": "Sc3RuAl3Sn2", "space_group": "P-62m", "property": "orbital make-up of the electronic states", "method": {"name": "r²SCAN, with Löwdin's projections of the states", "program": "our DFT code", "known_error": "In our tests on 61 crystals, our DFT code and VASP agreed within 0.05 eV on a centre and 1 point on a share nine times in ten, but another choice of orbitals often changes a share by 10 to 60% of itself, and typically moves a centre by 0.1 eV, or by 0.3 for an early metal's d and 0.7 for a metal's p."}, "notes": ["Our DFT code projects the states on free atoms' orbitals, made orthogonal by Löwdin's method, and our own script averages over energy, so counts and shares are approximate.", "A shell's centre is the mean energy of the middle 80% of its filled states, over all its element's atoms, and its marks are the means around their 10% and 90% points. Its count includes its share of the bonds, so a formally empty shell has one too.", "Energies are from the Fermi level, and states are counted down to −12 eV, or −17 for Sc 3d, Al 3p, Sn 5s and Sn 5p. A shell may have gaps between its marks, so its centre is a mean and needn't be a level. Weight in a distant band can pull a mark far out, and the centre too.", "Densities of states are of both spins, and are converged to about 5%, except beside narrow peaks and in dips. Those at the Fermi level are averaged over about 0.1 eV, so beside a steep edge they take in its tail.", "The rest of the states lies in shells that aren't named, such as most elements' outer s, or in no orbital, as between the atoms. Most metals' empty p shells aren't projected on, so their neighbours' counts and shares take in part of that weight.", "The d shell of Sc is wide enough to take in part of the neighbours' states, so its weight in the filled states and at the Fermi level can be too high.", "These states are calculated without spin–orbit coupling, which would split Sn 5p."], "values": {"filled_shells": {"Sc 3d": {"electrons_per_atom": 1.8, "centre_eV": -1.94, "lower_mark_eV": -5.3, "upper_mark_eV": -0.5}, "Ru 4d": {"electrons_per_atom": 7.6, "centre_eV": -2.16, "lower_mark_eV": -3.9, "upper_mark_eV": -1.0}, "Al 3p": {"electrons_per_atom": 2.3, "centre_eV": -3.41, "lower_mark_eV": -7.9, "upper_mark_eV": -0.7}, "Sn 5s": {"electrons_per_atom": 1.3, "centre_eV": -8.11, "lower_mark_eV": -9.7, "upper_mark_eV": -3.8}, "Sn 5p": {"electrons_per_atom": 3.2, "centre_eV": -2.92, "lower_mark_eV": -5.9, "upper_mark_eV": -1.0}}, "states_at_the_fermi_level_per_eV_per_atom": 0.28, "mean_states_per_eV_per_atom_in_ranges_from_the_fermi_level": {"−1.5 to 0 eV": 0.56, "−0.3 to 0 eV": 0.23, "0 to 0.3 eV": 0.26, "0 to 1.5 eV": 0.56}, "shares_at_the_fermi_level_percent": {"Sc 3d": 62, "Al 3p": 13, "Sn 5p": 9, "Ru 4d": 7, "the rest": 9}, "states_at_the_fermi_level_per_eV_per_atom_of_its_element": {"Sc 3d": 0.53, "Ru 4d": 0.17, "Al 3p": 0.11, "Sn 5s": 0.004, "Sn 5p": 0.11}}, "structure": {"cell": {"a": 6.974, "c": 4.185}, "sites": [["Sc", "3f", 0.3942, 0, 0], ["Ru", "1a", 0, 0, 0], ["Al", "3g", 0.7773, 0, 0.5], ["Sn", "2d", "1/3", "2/3", 0.5]], "relaxed_in": "r²SCAN", "starting_structure": "a calculated one from the Alexandria database"}, "ground_state": {"method": "r²SCAN", "program": "our DFT code", "energy_above_hull_meV_per_atom": 33, "magnetic_order": "none"}, "notes_on_the_results": {"notes": ["Within 1.5 eV of the Fermi level the density of states, per eV and atom and averaged over about 0.1 eV, is highest (1.04) at +1.25 eV. Within 1.5 eV of the Fermi level it is lowest (0.22) at −0.15 eV."]}, "run_times": {"this_property": ["Our DFT code, r²SCAN single point with density of states (9 atoms, 324 k-points, 1,936-point k-mesh for the density of states): 19 s on 16 vCPUs (AMD EPYC)."]}}